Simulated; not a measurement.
{"formula": "Gd3SbO7", "space_group": "Cmcm", "property": "electronic permittivity and Born charges", "method": {"name": "HSE06 perturbation theory, with the ions held, on the structure from r²SCAN, in its magnetic order and averaged over that order's domains", "program": "dft", "known_error": "In our tests of HSE06 on 15 magnetic insulators, beside four in which it gave no value or didn't finish, the electronic permittivity was typically 6% from the measured one, and no crystal's mean error was much over 10%, except in two compounds of Eu, whose values were 20 and 51% too high."}, "notes": ["The indices and the reflectance, at normal incidence, hold well below the gap and above the vibrations, and the polarisability is by Clausius and Mossotti's relation. A single permittivity is a mean over directions, and the single index and the reflectance follow from the mean electronic permittivity. The principal indices are listed lowest first, and the birefringence is their spread.", "Tensors have x along a and y in the plane of a and b, and a Born tensor is that of the atom at its site's listed position, with a row for each direction of the field. An element's sites are numbered in the structure's order.", "The structure's stability wasn't tested in HSE06.", "The values leave out spin–orbit coupling.", "The remaining notes are on the crystal's structure and ground state.", "The gap in r²SCAN is typically 20 to 30% too narrow, by our tests.", "r²SCAN can choose the wrong magnetic order, or give one to a crystal that really has none."], "caution": "The crystal's structure or ground state is in some doubt; see the notes after the results.", "structure": {"cell": {"a": 7.505, "b": 10.64, "c": 7.556}, "sites": [["Gd", "4a", 0, 0, 0], ["Gd", "8g", 0.2343, 0.2659, 0.25], ["Sb", "4b", 0, 0.5, 0], ["O", "4c", 0, 0.1364, 0.25], ["O", "4c", 0, 0.4351, 0.25], ["O", "4c", 0, 0.8706, 0.25], ["O", "16h", 0.1939, 0.3765, 0.5296]], "relaxed_in": "r²SCAN", "starting_structure": "a calculated one from the Materials Project"}, "values": {"electronic_permittivity": 3.89, "refractive_index": 1.97, "principal_refractive_indices": [1.971, 1.972, 1.978], "birefringence": 0.007, "reflectance_below_the_gap": 0.107, "electronic_polarisability_Å3_per_formula_unit": 17.7, "electronic_permittivity_tensor": [[3.88, 0, 0], [0, 3.91, 0], [0, 0, 3.89]], "born_charges_e": [{"site": "Gd1", "mean": 3.99, "tensor": [[3.72, 0, 0], [0, 3.77, 0.13], [0, 0.04, 4.47]]}, {"site": "Gd2", "mean": 3.92, "tensor": [[3.81, 0.23, 0], [0.35, 4.12, 0], [0, 0, 3.82]]}, {"site": "Sb", "mean": 4.89, "tensor": [[5.01, 0, 0], [0, 4.81, -0.38], [0, -0.71, 4.86]]}, {"site": "O1", "mean": -2.67, "tensor": [[-2.77, 0, 0], [0, -2.79, 0], [0, 0, -2.45]]}, {"site": "O2", "mean": -2.29, "tensor": [[-1.73, 0, 0], [0, -2.05, 0], [0, 0, -3.09]]}, {"site": "O3", "mean": -2.65, "tensor": [[-2.87, 0, 0], [0, -2.47, 0], [0, 0, -2.59]]}, {"site": "O4", "mean": -2.28, "tensor": [[-2.25, 0.43, -0.11], [0.41, -2.38, 0.14], [-0.17, 0.22, -2.21]]}]}, "ground_state": {"method": "r²SCAN", "program": "dft", "energy_above_hull_meV_per_atom": 0, "magnetic_order": "antiferromagnetic", "kind_of_order_is_decided_in_this_method": false}, "notes_on_the_results": {"notes": ["The field's k-mesh was a little too coarse. So HSE06's response is corrected by half of the change that PBEsol shows from that mesh to a converged one, since HSE06's electronic permittivity changed by about that share in our tests. Uncorrected, the mean electronic permittivity is 3.84.", "The remaining notes are on the crystal's structure and ground state.", "The magnetic order is undecided, since the lowest states are too close to rank with confidence."]}, "run_times": {"this_property": ["HSE06 single point (22 atoms, 8 k-points, spin-polarised): 33 s on 16 vCPUs (AMD EPYC 9R45).", "HSE06 DFPT permittivity and Born charges with their ground state (22 atoms, 8 k-points, spin-polarised): 21 min on 16 vCPUs (AMD EPYC).", "PBEsol single point (22 atoms, 36 k-points, spin-polarised): 24 s on 4 vCPUs (Intel Xeon 6975P-C).", "PBEsol single point (22 atoms, 128 k-points, spin-polarised): 18 s on 16 vCPUs (AMD EPYC 9R45).", "PBEsol single point with band energies, 2 runs (22 atoms, 128 k-points, spin-polarised): 2.1 min (bands at 27 k-points) and 4.4 min (bands at 74 k-points) on 4 vCPUs (Intel Xeon).", "PBEsol DFPT permittivity and Born charges with their ground state (22 atoms, 8 k-points, spin-polarised): 2.4 min on 4 vCPUs (AMD EPYC 9R45).", "PBEsol DFPT permittivity and Born charges with their ground state (22 atoms, 48 k-points, 4×4×4 k-mesh for the field's response in a reduced basis, spin-polarised): 2.2 min on one H100 GPU.", "Together these used 6.5 vCPU-hours and 2.2 min of an H100."]}}